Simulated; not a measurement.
{"formula": "La3Ta2O2N5", "space_group": "I4/mmm", "property": "refractive index and optical absorption", "method": {"name": "r²SCAN by independent particles, moved to HSE06's gap, without excitons, local fields, phonons or spin–orbit coupling", "program": "dft", "known_error": "In our tests on 54 crystals with direct gaps over 1.2 eV, it missed the refractive index measured below the gap by 3% on average, while Abbe numbers were about a quarter too high, and absorption near the edge was often only half the measured."}, "notes": ["r²SCAN misplaces the f levels of La, so the transitions from or to them are unreliable.", "The onsets share the error of HSE06's gap. In our tests on 150 semiconductors to which it gave 1 to 4 eV, HSE06 missed the measured gap by 0.3 eV on average, and was up to about 1 eV too narrow in ionic ones.", "Coordinates of k are in the reciprocal axes of the conventional cell."], "caution": "Some of these results are doubtful; see the notes after them.", "structure": {"cell": {"a": 4.069, "c": 20.657}, "sites": [["La", "2a", 0, 0, 0], ["La", "4e", 0, 0, 0.1819], ["Ta", "4e", 0, 0, 0.404], ["O", "4e", 0, 0, 0.2958], ["N", "2b", 0, 0, 0.5], ["N", "8g", 0, 0.5, 0.104]], "relaxed_in": "r²SCAN", "starting_structure": "a calculated one from the Alexandria database"}, "values": {"refractive_index_at_long_wavelengths": 2.91, "electronic_permittivity": 8.45, "refractive_index_at_589_nm": 2.97, "refractive_index_at_589_nm_by_polarisation": {"across c": 3.03, "along c": 2.87}, "birefringence_at_long_wavelengths": 0.331, "birefringence_at_589_nm": 0.162, "abbe_number": null, "onset_of_direct_absorption_at_1_per_μm_eV": 1.42, "onset_above_band_gap_eV": 0.15, "onset_of_direct_absorption_at_10_per_μm_eV": 2.63, "direct_absorption_at_589_nm_per_μm": 7.0, "efficiency_of_an_ideal_solar_cell_0.5_μm_thick_by_direct_absorption_percent": 28.6}, "ground_state": {"method": "r²SCAN", "program": "dft", "energy_above_hull_meV_per_atom": 24, "magnetic_order": "none"}, "notes_on_the_results": {"notes": ["Every transition is moved up by 0.54 eV, which makes the least direct gap 1.42 eV, as in HSE06. The band gap in HSE06 is 1.28 eV, and without phonons nothing is absorbed between the two.", "The transition across r²SCAN's least direct gap, at the zone-boundary point k = (0, 0, 1), is allowed: its Kane energy 2|p|²/m is 3.30 eV, as a mean over polarisations (4.9 across c and 0.00 along c). That is summed over the 2 transitions within about 0.03 eV of the lowest.", "Some polarisation reaches 1 per μm at 1.42 eV, and at 2.79 eV all of them do, a spread of 1.36 eV. By axis, it is first reached at 1.42 eV across c and 2.79 eV along c.", "Up to 8 eV, the mean ε₂, smoothed by 0.1 eV, has peaks of 2.7 at 1.8 eV and 9.6 at 4.4 eV.", "Light of 589 nm lies above the direct gap, so the index there is the real part of a complex one, which we haven't tested and which can change fast with the wavelength. The mean index rises by 0.0714 from 656 to 486 nm, for an Abbe number of 27.6, which doesn't count, since the crystal absorbs at or near those wavelengths.", "Sunlight (AM1.5G) offers 36.5 mA/cm² above the band gap of 1.28 eV, of which a film 500 nm thick on a mirror, with no reflection at its front, absorbs 31.7 by direct transitions. With only the radiative loss of a perfect absorber with that gap, a film's efficiency would be 28.6%.", "Spin–orbit coupling, which is left out, narrows the least direct gap by 0.15 eV, and may move the onsets by as much.", "The remaining notes are on the crystal's structure and ground state.", "At its size, the gap in r²SCAN is typically 20 to 40% too narrow, by our tests, and can be under half the real one."]}, "run_times": {"this_property": ["HSE06 single point with band energies (12 atoms, 147 k-points, bands at 5 k-points): 29 s on 16 vCPUs (Intel Xeon).", "HSE06 single point (12 atoms, 147 k-points): 21 s on 16 vCPUs (Intel Xeon).", "r²SCAN single point with independent-particle optics (12 atoms, 243 k-points, 131 bands, k·p interpolation between the k-points): 1.9 min on 4 vCPUs (Intel Xeon).", "r²SCAN single point with independent-particle optics (12 atoms, 243 k-points, 1 k-point for the optics, 63 empty bands): 36 s on 4 vCPUs (Intel Xeon).", "Together these used 23 vCPU-minutes."]}}